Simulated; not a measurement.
{"formula": "C14H10ClN3S2", "space_group": "P2_1", "property": "electric field gradients and quadrupole couplings", "method": {"name": "r²SCAN+rVV10", "program": "dft", "known_error": "In our tests on 74 crystals, 83 quadrupole couplings of various elements lay typically 10% from the measured ones, and within 25% four times in five, though small ones can be far off."}, "notes": ["The gradients are for atoms at rest. Vzz is the tensor's principal value of largest size. A coupling is the size of eQVzz/h, for the isotope's tabulated quadrupole moment Q (Stone, IAEA, INDC(NDS)-0833, 2021). A site's number counts its element's sites in the structure's order.", "Our tests had no ²H, and no ¹⁴N in a molecule. Where water or a CH₃, NH₃ or NH₄ group turns, a measured coupling is an average, and can be far smaller.", "The remaining notes are on the crystal's structure and ground state.", "In a crystal of molecules, the gap in r²SCAN+rVV10 was typically 35 to 45% narrower than by G₀W₀ in our tests."], "caution": "Some of these results are doubtful; see the notes after them.", "values": {"sites": {"C1": {"Vzz_1e21_V_per_m2": 2.89, "asymmetry": 0.21}, "C2": {"Vzz_1e21_V_per_m2": 2.87, "asymmetry": 0.09}, "C3": {"Vzz_1e21_V_per_m2": 2.99, "asymmetry": 0.52}, "C4": {"Vzz_1e21_V_per_m2": 3.42, "asymmetry": 0.08}, "C5": {"Vzz_1e21_V_per_m2": 1.6, "asymmetry": 0.85}, "C6": {"Vzz_1e21_V_per_m2": 2.91, "asymmetry": 0.57}, "C7": {"Vzz_1e21_V_per_m2": 2.57, "asymmetry": 0.33}, "C8": {"Vzz_1e21_V_per_m2": -3.42, "asymmetry": 0.07}, "C9": {"Vzz_1e21_V_per_m2": -2.29, "asymmetry": 0.34}, "C10": {"Vzz_1e21_V_per_m2": -3.45, "asymmetry": 0.74}, "C11": {"Vzz_1e21_V_per_m2": -2.61, "asymmetry": 0.55}, "C12": {"Vzz_1e21_V_per_m2": -2.33, "asymmetry": 0.45}, "C13": {"Vzz_1e21_V_per_m2": 2.77, "asymmetry": 0.98}, "C14": {"Vzz_1e21_V_per_m2": -1.72, "asymmetry": 0.28}, "H1": {"Vzz_1e21_V_per_m2": 2.6, "asymmetry": 0.03, "isotope": "2H", "quadrupole_coupling_size_MHz": 0.18, "highest_NQR_line_MHz": 0.136}, "H2": {"Vzz_1e21_V_per_m2": 2.83, "asymmetry": 0.06, "isotope": "2H", "quadrupole_coupling_size_MHz": 0.195, "highest_NQR_line_MHz": 0.15}, "H3": {"Vzz_1e21_V_per_m2": 2.7, "asymmetry": 0.05, "isotope": "2H", "quadrupole_coupling_size_MHz": 0.186, "highest_NQR_line_MHz": 0.142}, "H4": {"Vzz_1e21_V_per_m2": 2.86, "asymmetry": 0.08, "isotope": "2H", "quadrupole_coupling_size_MHz": 0.198, "highest_NQR_line_MHz": 0.152}, "H5": {"Vzz_1e21_V_per_m2": 2.91, "asymmetry": 0.06, "isotope": "2H", "quadrupole_coupling_size_MHz": 0.201, "highest_NQR_line_MHz": 0.154}, "H6": {"Vzz_1e21_V_per_m2": 2.84, "asymmetry": 0.11, "isotope": "2H", "quadrupole_coupling_size_MHz": 0.196, "highest_NQR_line_MHz": 0.153}, "H7": {"Vzz_1e21_V_per_m2": 2.86, "asymmetry": 0.1, "isotope": "2H", "quadrupole_coupling_size_MHz": 0.198, "highest_NQR_line_MHz": 0.153}, "H8": {"Vzz_1e21_V_per_m2": 2.91, "asymmetry": 0.06, "isotope": "2H", "quadrupole_coupling_size_MHz": 0.201, "highest_NQR_line_MHz": 0.154}, "H9": {"Vzz_1e21_V_per_m2": 2.6, "asymmetry": 0.01, "isotope": "2H", "quadrupole_coupling_size_MHz": 0.18, "highest_NQR_line_MHz": 0.135}, "H10": {"Vzz_1e21_V_per_m2": 3.0, "asymmetry": 0.07, "isotope": "2H", "quadrupole_coupling_size_MHz": 0.207, "highest_NQR_line_MHz": 0.159}, "N1": {"Vzz_1e21_V_per_m2": -7.56, "asymmetry": 0.49, "isotope": "14N", "quadrupole_coupling_size_MHz": 3.74, "highest_NQR_line_MHz": 3.26}, "N2": {"Vzz_1e21_V_per_m2": -8.03, "asymmetry": 0.03, "isotope": "14N", "quadrupole_coupling_size_MHz": 3.97, "highest_NQR_line_MHz": 3.0}, "N3": {"Vzz_1e21_V_per_m2": -6.19, "asymmetry": 0.36, "isotope": "14N", "quadrupole_coupling_size_MHz": 3.06, "highest_NQR_line_MHz": 2.57}, "S1": {"Vzz_1e21_V_per_m2": -22.1, "asymmetry": 0.86, "isotope": "33S", "quadrupole_coupling_size_MHz": 37.1, "highest_NQR_line_MHz": 20.7}, "S2": {"Vzz_1e21_V_per_m2": -22.6, "asymmetry": 0.78, "isotope": "33S", "quadrupole_coupling_size_MHz": 37.9, "highest_NQR_line_MHz": 20.8}, "Cl": {"Vzz_1e21_V_per_m2": 34.8, "asymmetry": 0.11, "Vzz_axis": "towards a neighbouring C", "isotope": "35Cl", "quadrupole_coupling_size_MHz": 68.7, "highest_NQR_line_MHz": 34.4}}}, "structure": {"cell": {"a": 5.589, "b": 9.035, "c": 13.272, "beta": 95.84}, "sites": [["C", "2a", -0.0082, 0, 0.0274], ["C", "2a", 0.0665, 0.5189, 0.0759], ["C", "2a", 0.0502, 0.8811, 0.2433], ["C", "2a", 0.0692, 0.9505, 0.8554], ["C", "2a", 0.1854, 0.9118, 0.0651], ["C", "2a", 0.2542, 0.8961, 0.1768], ["C", "2a", 0.2647, 0.8639, 0.8908], ["C", "2a", 0.2708, 0.6948, 0.6029], ["C", "2a", 0.3152, 0.1619, 0.5688], ["C", "2a", 0.3215, 0.8458, -0.0056], ["C", "2a", 0.3614, 0.5221, 0.398], ["C", "2a", 0.3946, 0.0316, 0.3483], ["C", "2a", 0.4607, 0.6036, 0.578], ["C", "2a", 0.4705, 0.5496, 0.3122], ["H", "2a", -0.0321, 0.7713, 0.2386], ["H", "2a", 0.0282, 0.9649, 0.7744], ["H", "2a", 0.0896, 0.4644, 0.7731], ["H", "2a", 0.1142, 0.556, 0.9202], ["H", "2a", 0.2192, 0.5872, 0.102], ["H", "2a", 0.1802, 0.2254, 0.5235], ["H", "2a", 0.2028, 0.4601, 0.4116], ["H", "2a", 0.3738, 0.8111, 0.8385], ["H", "2a", 0.381, 0.8051, 0.1923], ["H", "2a", 0.419, 0.5091, 0.2367], ["N", "2a", 0.1117, 0.7684, 0.6229], ["N", "2a", 0.3288, 0.1367, 0.6665], ["N", "2a", 0.4979, 0.0936, 0.5255], ["S", "2a", 0.1763, 0.9048, 0.374], ["S", "2a", 0.4189, 0.0645, 0.2213], ["Cl", "2a", 0.4286, 0.238, 0.9658]], "relaxed_in": "r²SCAN+rVV10", "starting_structure": "a measured one from the Crystallography Open Database"}, "ground_state": {"method": "r²SCAN+rVV10", "program": "dft", "energy_above_hull_meV_per_atom": 318, "magnetic_order": "none"}, "notes_on_the_results": {"notes": ["Among the atoms of Cl, Vzz lies along 2 different directions.", "By Löwdin's projections, Cl's p orbital along the axis of Vzz holds 1.28 electrons, and the two across it 1.93 each on average. These counts move charge from anions to cations, so they compare only between sites with like neighbours, and to about 0.03 electron. In our tests such counts followed large changes of a gradient, but not always those of about 10%.", "Where the asymmetry is near 1, Vzz's sign and axis say little.", "The remaining notes are on the crystal's structure and ground state.", "Its volume ends 6% smaller than in the measured structure from which it began. The calculation leaves out thermal and zero-point expansion."]}, "run_times": {"this_property": ["r²SCAN+rVV10 single point with electric field gradients (60 atoms, 60 k-points): 36 s on 16 vCPUs (AMD EPYC).", "r²SCAN+rVV10 single point (60 atoms, 60 k-points): 48 s on 16 vCPUs (AMD EPYC).", "Together these used 22 vCPU-minutes."]}}